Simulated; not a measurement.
{"material": "amorphous TiO₂ on Si₃Ge", "family": "amorphous insulators on silicon, germanium and other cubic channels", "design": {"channel": "Si3Ge", "host": "Ti", "guest": null, "share": 0.2, "nitrogen": 0}, "what": "one periodic stack of amorphous TiO₂ and Si₃Ge(001), with two interfaces", "formula": "Ti39Ge24O94Si64", "method": "A stack is periodic, with two abrupt interfaces on Si₃Ge(001), and has no native oxide, interlayer, hydrogen or fixed charge. The insulator has just enough extra anions to take the electrons of the faces' cut bonds. The channel is an unstrained, ordered cell of eight atoms, and not a random alloy. The insulator was melted and quenched between the faces by the learned potential PET-MAD, with every mass set to 25 u, under restraints that keep the channel whole, its back bonds free of anions, the anions apart and the film unpolarised. Then r²SCAN relaxed it for up to about eight steps at one k-point, with the channel's inner planes held, and lined up the two sides by the potentials at their atoms. The insulator's edges are medians over 6 cells of the glass alone, which PET-MAD quenched and r²SCAN relaxed. They are from PBE0 with 1/ε∞ of exact exchange, in one snapshot of PET-MAD's zero-point and 300 K vibrations. The channel's edges are HSE06's at r²SCAN's lattice, with the valence edge raised as spin–orbit coupling raises r²SCAN's. The code is our DFT code, but for the channel's lattice and spin–orbit shift and the glass's ε∞, which are VASP's.", "check_against_measurements": {"summary": "This method failed its check, against internal photoemission from one group on 12 channels and photoemission from seven groups on silicon. Between channels, a change in the insulator's conduction edge over the channel's valence edge was 0.68 eV off (root mean square), where 0.5 was allowed and predicting no change gives 0.70. A change of insulator was 0.69 eV off for electrons, against 0.64, and 0.87 for holes, against 0.92. Without silica, both were about twice as far off as predicting no change. Against internal photoemission, the conduction edges of insulators other than silica lay 0.5 eV too low on silicon, on average, and 0.5 eV too high on germanium. Barriers for holes were 0.7 eV too high on average, and Al₂O₃'s and HfO₂'s on silicon 0.9 to 2.3 eV too high. Nine of the alloy channels weren't compared, SiGe among them. The channel's gap, which the barrier for electrons subtracts, is unchecked, as are the density, the permittivity and the bonds.", "properties": {}}, "caveats": ["The potential feels no long-range field, and it sets where the ions near the interface end up, and so the interface's dipole. Melting eight pairs again in r²SCAN moved their mean barriers by up to 0.7 eV, and the standard errors leave that out.", "A stack has a gap if r²SCAN gives it over 0.3 eV at its one k-point. The others are averaged in, and the mean is unsound if they are the majority.", "By our own rule, a cell is partly crystallised if its cations' strongest Bragg peak is over half a perfect crystal's. Glassy ones have 0.15 to 0.4 of it, and some lie between.", "The hybrid's gaps of these glasses can miss those of real films by about 2 eV either way. Silica's is 9.9 eV against a measured 8.9 (Afanas'ev and Stesmans, 2000)."], "against_photoemission": "This very pair wasn't compared. In the check's TiO₂ on Si, the barrier for holes is 1.13 eV above one group's measured value. This design may miss by another amount.", "this_stack": {"electron_barrier_ev": null, "hole_barrier_ev": null, "r2scan_gap_at_one_k_point_ev": 0.186}, "mean_of_all_stacks": {"electron_barrier_ev": null, "hole_barrier_ev": null, "percent_with_a_gap": 40.0}, "partly_crystallised": false, "strongest_bragg_peak_of_the_cations": 0.206, "mean_atom_of_the_channel_faces": {"bonds_to_insulator_anions": 2.125, "bonds_to_insulator_cations": 0.062, "bonds_along_the_face": 0.0, "share_with_under_four_bonds": 0.0}, "largest_force_left_ev_angstrom": 0.168, "quench_ps": 13.8, "structure_from_learned_potential": {"lattice_angstrom": [[10.99, 0.0, 0.0], [0.0, 10.99, 0.0], [0.0, 0.0, 30.395]], "sites_fractional": [["Si", 0.9662, 0.9806, 0.452], ["Si", 0.2678, 0.247, 0.453], ["Si", 0.0281, 0.5228, 0.4497], ["Si", 0.2339, 0.7334, 0.4538], ["Si", 0.532, 0.0144, 0.4524], ["Si", 0.7212, 0.2382, 0.4546], ["Si", 0.5205, 0.5391, 0.4487], ["Si", 0.7663, 0.7597, 0.4529], ["Ge", 0.1301, 0.3682, 0.4091], ["Si", 0.3842, 0.12, 0.408], ["Ge", 0.1225, 0.8779, 0.4104], ["Si", 0.374, 0.6357, 0.406], ["Ge", 0.6168, 0.3784, 0.4086], ["Si", 0.8737, 0.1364, 0.4099], ["Ge", 0.63, 0.8703, 0.407], ["Si", 0.8805, 0.6271, 0.4076], ["Si", 0.0003, 0.2509, 0.3628], ["Ge", 0.2516, 1.0, 0.3632], ["Si", 0.0019, 0.7515, 0.362], ["Ge", 0.2524, 0.5005, 0.3621], ["Si", 0.4988, 0.2495, 0.3618], ["Ge", 0.7529, 0.0048, 0.3622], ["Si", 0.5006, 0.7535, 0.3611], ["Ge", 0.7523, 0.5002, 0.3629], ["Si", 0.1236, 0.1264, 0.3164], ["Si", 0.3764, 0.3736, 0.3164], ["Si", 0.1236, 0.6264, 0.3164], ["Si", 0.3764, 0.8736, 0.3164], ["Si", 0.6236, 0.1264, 0.3164], ["Si", 0.8764, 0.3736, 0.3164], ["Si", 0.6236, 0.6264, 0.3164], ["Si", 0.8764, 0.8736, 0.3164], ["Si", 0.9986, 0.0014, 0.2722], ["Si", 0.2514, 0.2486, 0.2722], ["Si", 0.9986, 0.5014, 0.2722], ["Si", 0.2514, 0.7486, 0.2722], ["Si", 0.4986, 0.0014, 0.2722], ["Si", 0.7514, 0.2486, 0.2722], ["Si", 0.4986, 0.5014, 0.2722], ["Si", 0.7514, 0.7486, 0.2722], ["Ge", 0.1236, 0.3736, 0.227], ["Si", 0.3764, 0.1264, 0.227], ["Ge", 0.1236, 0.8736, 0.227], ["Si", 0.3764, 0.6264, 0.227], ["Ge", 0.6236, 0.3736, 0.227], ["Si", 0.8764, 0.1264, 0.227], ["Ge", 0.6236, 0.8736, 0.227], ["Si", 0.8764, 0.6264, 0.227], ["Si", 0.9986, 0.2486, 0.1808], ["Ge", 0.2514, 0.0014, 0.1808], ["Si", 0.9986, 0.7486, 0.1808], ["Ge", 0.2514, 0.5014, 0.1808], ["Si", 0.4986, 0.2486, 0.1808], ["Ge", 0.7514, 0.0014, 0.1808], ["Si", 0.4986, 0.7486, 0.1808], ["Ge", 0.7514, 0.5014, 0.1808], ["Si", 0.1236, 0.1264, 0.1356], ["Si", 0.3764, 0.3736, 0.1356], ["Si", 0.1236, 0.6264, 0.1356], ["Si", 0.3764, 0.8736, 0.1356], ["Si", 0.6236, 0.1264, 0.1356], ["Si", 0.8764, 0.3736, 0.1356], ["Si", 0.6236, 0.6264, 0.1356], ["Si", 0.8764, 0.8736, 0.1356], ["Si", 0.9957, 0.0028, 0.0913], ["Si", 0.2535, 0.2508, 0.0917], ["Si", 0.0009, 0.4969, 0.0902], ["Si", 0.2527, 0.7494, 0.0925], ["Si", 0.5027, 0.9937, 0.09], ["Si", 0.747, 0.2514, 0.0896], ["Si", 0.4948, 0.5022, 0.0911], ["Si", 0.7531, 0.7466, 0.0891], ["Ge", 0.1366, 0.3784, 0.0445], ["Si", 0.375, 0.1215, 0.0487], ["Ge", 0.1182, 0.8684, 0.0484], ["Si", 0.3958, 0.6506, 0.0489], ["Ge", 0.6002, 0.36, 0.0442], ["Si", 0.8822, 0.1342, 0.0452], ["Ge", 0.6243, 0.8653, 0.0405], ["Si", 0.8734, 0.6148, 0.044], ["Si", 0.0315, 0.2325, 0.0011], ["Ge", 0.2302, 0.0165, 0.0041], ["Si", 0.0206, 0.7234, 0.0037], ["Ge", 0.2594, 0.536, 0.0032], ["Si", 0.4988, 0.2082, 0.9945], ["Ge", 0.742, 0.024, 0.9963], ["Si", 0.5664, 0.7404, 0.9786], ["Ge", 0.717, 0.4989, 0.0008], ["O", 0.1651, 0.5618, 0.8866], ["O", 0.3969, 0.4516, 0.8524], ["O", 0.7869, 0.6424, 0.8684], ["O", 0.7934, 0.98, 0.727], ["O", 0.7363, 0.2941, 0.5043], ["O", 0.1457, 0.0867, 0.6331], ["O", 0.5213, 0.4152, 0.7573], ["Ti", 0.5538, 0.9155, 0.5569], ["Ti", 0.8491, 0.5563, 0.8236], ["O", 0.6887, 0.7797, 0.7693], ["Ti", 0.3608, 0.1, 0.905], ["O", 0.7853, 0.0245, 0.9397], ["Ti", 0.2088, 0.8037, 0.557], ["O", 0.8535, 0.1183, 0.8153], ["O", 0.0029, 0.285, 0.664], ["O", 0.073, 0.7162, 0.5495], ["Ti", 0.0467, 0.1167, 0.6777], ["O", 0.554, 0.7485, 0.558], ["O", 0.4313, 0.7606, 0.9565], ["Ti", 0.0826, 0.887, 0.8632], ["Ti", 0.9296, 0.2677, 0.831], ["Ti", 0.3748, 0.4131, 0.5336], ["Ti", 0.0811, 0.5495, 0.5438], ["Ti", 0.4467, 0.3336, 0.8167], ["O", 0.2407, 0.51, 0.5421], ["O", 0.6949, 0.9863, 0.5779], ["O", 0.8966, 0.052, 0.6469], ["O", 0.0467, 0.8303, 0.6506], ["O", 0.135, 0.6232, 0.4632], ["O", 0.547, 0.8645, 0.7051], ["O", 0.3669, 0.6078, 0.6944], ["O", 0.3396, 0.2909, 0.5733], ["O", 0.5282, 0.4042, 0.5662], ["O", 0.3564, 0.3403, 0.4797], ["Ti", 0.2425, 0.533, 0.7263], ["Ti", 0.9673, 0.608, 0.7255], ["Ti", 0.9627, 0.3489, 0.7255], ["Ti", 0.0511, 0.6684, 0.9169], ["Ti", 0.1458, 0.9136, 0.7647], ["O", 0.2465, 0.0332, 0.7772], ["O", 0.6194, 0.6107, 0.6993], ["O", 0.9897, 0.48, 0.4994], ["O", 0.3124, 0.9277, 0.6679], ["O", 0.3252, 0.3915, 0.7076], ["O", 0.5077, 0.9582, 0.5009], ["Ti", 0.8933, 0.8915, 0.6748], ["Ti", 0.349, 0.8441, 0.9153], ["O", 0.9844, 0.0009, 0.8878], ["Ti", 0.6871, 0.7561, 0.7084], ["O", 0.439, 0.8384, 0.7841], ["O", 0.6111, 0.0243, 0.7838], ["O", 0.9746, 0.3027, 0.9598], ["O", 0.9696, 0.7755, 0.9579], ["Ti", 0.6116, 0.8732, 0.8073], ["O", 0.7163, 0.5215, 0.7927], ["Ti", 0.3092, 0.04, 0.6244], ["O", 0.6098, 0.2108, 0.5907], ["O", 0.6667, 0.7898, 0.9438], ["O", 0.9927, 0.7528, 0.869], ["O", 0.961, 0.6187, 0.7842], ["O", 0.376, 0.2111, 0.8563], ["O", 0.7447, 0.9231, 0.8547], ["O", 0.2804, 0.7796, 0.5022], ["O", 0.5195, 0.3948, 0.6554], ["Ti", 0.8338, 0.0549, 0.8846], ["O", 0.0506, 0.2249, 0.5648], ["Ti", 0.6798, 0.3642, 0.7756], ["O", 0.257, 0.7479, 0.611], ["O", 0.017, 0.4745, 0.5923], ["O", 0.1362, 0.6392, 0.9832], ["Ti", 0.7103, 0.7786, 0.8861], ["O", 0.7475, 0.4257, 0.9492], ["Ti", 0.637, 0.6374, 0.5245], ["O", 0.5934, 0.5977, 0.9857], ["Ti", 0.9081, 0.0398, 0.7652], ["Ti", 0.4922, 0.4967, 0.7008], ["Ti", 0.6351, 0.08, 0.7266], ["O", 0.7539, 0.8337, 0.6559], ["O", 0.6092, 0.299, 0.8232], ["O", 0.6838, 0.2309, 0.7348], ["O", 0.379, 0.177, 0.6497], ["O", 0.8769, 0.4788, 0.705], ["O", 0.1235, 0.6381, 0.6973], ["Ti", 0.9772, 0.3201, 0.6048], ["Ti", 0.3341, 0.2228, 0.7155], ["O", 0.6365, 0.6313, 0.4575], ["O", 0.8764, 0.7415, 0.7129], ["O", 0.6476, 0.0818, 0.6636], ["O", 0.248, 0.8176, 0.7299], ["O", 0.62, 0.1292, 0.9883], ["O", 0.1877, 0.1761, 0.71], ["Ti", 0.6943, 0.3545, 0.5578], ["O", 0.4251, 0.2083, 0.9479], ["O", 0.4307, 0.9789, 0.5888], ["O", 0.9987, 0.0235, 0.5024], ["O", 0.6298, 0.1235, 0.4606], ["O", 0.3284, 0.4998, 0.9515], ["O", 0.3333, 0.2568, 0.779], ["O", 0.0101, 0.9387, 0.8016], ["O", 0.8591, 0.2285, 0.8867], ["O", 0.4492, 0.0817, 0.7244], ["Ti", 0.3197, 0.545, 0.8942], ["O", 0.8674, 0.3481, 0.7799], ["O", 0.198, 0.9726, 0.563], ["O", 0.7271, 0.5157, 0.5512], ["O", 0.1262, 0.1295, 0.9838], ["O", 0.5778, 0.7652, 0.8545], ["O", 0.1998, 0.1617, 0.4894], ["O", 0.9131, 0.4273, 0.8571], ["Ti", 0.2363, 0.1551, 0.8214], ["O", 0.9593, 0.1747, 0.735], ["Ti", 0.4066, 0.917, 0.7248], ["Ti", 0.1924, 0.7785, 0.6658], ["Ti", 0.3323, 0.7282, 0.8101], ["O", 0.487, 0.5337, 0.5017], ["O", 0.0912, 0.2354, 0.8239], ["O", 0.3035, 0.9859, 0.9521], ["Ti", 0.8862, 0.3924, 0.9211], ["O", 0.9576, 0.5395, 0.9305], ["O", 0.2915, 0.5905, 0.78], ["O", 0.0344, 0.9685, 0.7185], ["O", 0.8678, 0.874, 0.4547], ["O", 0.8166, 0.2819, 0.5969], ["O", 0.7537, 0.7449, 0.5071], ["O", 0.0913, 0.4397, 0.7387], ["O", 0.1954, 0.8166, 0.8164], ["Ti", 0.4734, 0.2881, 0.6115], ["Ti", 0.1141, 0.0986, 0.534], ["O", 0.3609, 0.704, 0.8702], ["Ti", 0.7349, 0.1033, 0.617], ["O", 0.1827, 0.8166, 0.9085], ["O", 0.4435, 0.9659, 0.8888], ["O", 0.2202, 0.0512, 0.8688]]}, "structure_after_r2scan": {"lattice_angstrom": [[10.99, 0.0, 0.0], [0.0, 10.99, 0.0], [0.0, 0.0, 30.395]], "sites_fractional": [["Si", 0.9672, 0.9812, 0.4506], ["Si", 0.2684, 0.2482, 0.451], ["Si", 0.0272, 0.5259, 0.4492], ["Si", 0.2326, 0.7357, 0.4532], ["Si", 0.5349, 0.0191, 0.451], ["Si", 0.725, 0.2387, 0.453], ["Si", 0.5214, 0.5463, 0.4501], ["Si", 0.7684, 0.7602, 0.4529], ["Ge", 0.1278, 0.3691, 0.4093], ["Si", 0.3866, 0.1223, 0.4074], ["Ge", 0.1232, 0.8799, 0.4099], ["Si", 0.3747, 0.6378, 0.4066], ["Ge", 0.6162, 0.3818, 0.4101], ["Si", 0.8751, 0.1372, 0.4094], ["Ge", 0.6305, 0.8712, 0.4071], ["Si", 0.8809, 0.6288, 0.4075], ["Si", 0.0005, 0.2511, 0.362], ["Ge", 0.2531, 0.0017, 0.3625], ["Si", 0.0024, 0.752, 0.3615], ["Ge", 0.2533, 0.5015, 0.3621], ["Si", 0.5011, 0.2521, 0.3615], ["Ge", 0.754, 0.0055, 0.3617], ["Si", 0.5011, 0.7541, 0.3607], ["Ge", 0.7524, 0.5017, 0.3628], ["Si", 0.1236, 0.1264, 0.3164], ["Si", 0.3764, 0.3736, 0.3164], ["Si", 0.1236, 0.6264, 0.3164], ["Si", 0.3764, 0.8736, 0.3164], ["Si", 0.6236, 0.1264, 0.3164], ["Si", 0.8764, 0.3736, 0.3164], ["Si", 0.6236, 0.6264, 0.3164], ["Si", 0.8764, 0.8736, 0.3164], ["Si", 0.9986, 0.0014, 0.2722], ["Si", 0.2514, 0.2486, 0.2722], ["Si", 0.9986, 0.5014, 0.2722], ["Si", 0.2514, 0.7486, 0.2722], ["Si", 0.4986, 0.0014, 0.2722], ["Si", 0.7514, 0.2486, 0.2722], ["Si", 0.4986, 0.5014, 0.2722], ["Si", 0.7514, 0.7486, 0.2722], ["Ge", 0.1236, 0.3736, 0.227], ["Si", 0.3764, 0.1264, 0.227], ["Ge", 0.1236, 0.8736, 0.227], ["Si", 0.3764, 0.6264, 0.227], ["Ge", 0.6236, 0.3736, 0.227], ["Si", 0.8764, 0.1264, 0.227], ["Ge", 0.6236, 0.8736, 0.227], ["Si", 0.8764, 0.6264, 0.227], ["Si", 0.9986, 0.2486, 0.1808], ["Ge", 0.2514, 0.0014, 0.1808], ["Si", 0.9986, 0.7486, 0.1808], ["Ge", 0.2514, 0.5014, 0.1808], ["Si", 0.4986, 0.2486, 0.1808], ["Ge", 0.7514, 0.0014, 0.1808], ["Si", 0.4986, 0.7486, 0.1808], ["Ge", 0.7514, 0.5014, 0.1808], ["Si", 0.1236, 0.1264, 0.1356], ["Si", 0.3764, 0.3736, 0.1356], ["Si", 0.1236, 0.6264, 0.1356], ["Si", 0.3764, 0.8736, 0.1356], ["Si", 0.6236, 0.1264, 0.1356], ["Si", 0.8764, 0.3736, 0.1356], ["Si", 0.6236, 0.6264, 0.1356], ["Si", 0.8764, 0.8736, 0.1356], ["Si", 0.9947, 0.0023, 0.0914], ["Si", 0.2521, 0.2518, 0.0921], ["Si", 0.9991, 0.4973, 0.0907], ["Si", 0.2532, 0.7491, 0.0925], ["Si", 0.5044, 0.9925, 0.0901], ["Si", 0.7455, 0.2518, 0.0897], ["Si", 0.4942, 0.501, 0.0916], ["Si", 0.7511, 0.7476, 0.0889], ["Ge", 0.1316, 0.3776, 0.0447], ["Si", 0.3757, 0.1213, 0.0501], ["Ge", 0.1166, 0.8671, 0.0482], ["Si", 0.3956, 0.6478, 0.0483], ["Ge", 0.5986, 0.3605, 0.0437], ["Si", 0.8782, 0.1331, 0.0456], ["Ge", 0.6257, 0.8673, 0.0388], ["Si", 0.8702, 0.6139, 0.0443], ["Si", 0.0255, 0.2315, 0.0029], ["Ge", 0.2263, 0.0193, 0.0076], ["Si", 0.0159, 0.7222, 0.0044], ["Ge", 0.2543, 0.5331, 0.0063], ["Si", 0.4996, 0.2057, 0.996], ["Ge", 0.7417, 0.0253, 0.996], ["Si", 0.5354, 0.7378, 0.9838], ["Ge", 0.7117, 0.502, 0.0004], ["O", 0.1601, 0.5473, 0.892], ["O", 0.3963, 0.4377, 0.8591], ["O", 0.755, 0.6546, 0.8738], ["O", 0.8073, 0.99, 0.7247], ["O", 0.7538, 0.2961, 0.5021], ["O", 0.169, 0.1021, 0.6355], ["O", 0.5716, 0.4566, 0.7346], ["Ti", 0.5646, 0.9294, 0.5549], ["Ti", 0.8554, 0.5809, 0.8322], ["O", 0.7032, 0.7903, 0.765], ["Ti", 0.354, 0.0991, 0.9091], ["O", 0.7918, 0.0175, 0.9387], ["Ti", 0.2142, 0.8055, 0.5573], ["O", 0.8717, 0.1121, 0.8135], ["O", 0.0186, 0.2959, 0.6644], ["O", 0.0748, 0.723, 0.5516], ["Ti", 0.0629, 0.1277, 0.6785], ["O", 0.5619, 0.7634, 0.5598], ["O", 0.3946, 0.7537, 0.9639], ["Ti", 0.0636, 0.8471, 0.8563], ["Ti", 0.926, 0.2721, 0.8288], ["Ti", 0.3742, 0.4221, 0.5297], ["Ti", 0.0813, 0.557, 0.5422], ["Ti", 0.4592, 0.3186, 0.8263], ["O", 0.2403, 0.5221, 0.5393], ["O", 0.707, 0.0042, 0.5738], ["O", 0.9223, 0.0615, 0.6468], ["O", 0.0778, 0.8363, 0.6501], ["O", 0.1324, 0.6273, 0.4639], ["O", 0.571, 0.893, 0.7031], ["O", 0.3669, 0.6402, 0.6921], ["O", 0.3338, 0.3155, 0.5755], ["O", 0.5336, 0.3733, 0.5514], ["O", 0.352, 0.3484, 0.4775], ["Ti", 0.2623, 0.5516, 0.7304], ["Ti", 0.9803, 0.6183, 0.7287], ["Ti", 0.9827, 0.3584, 0.7256], ["Ti", 0.0416, 0.6483, 0.9203], ["Ti", 0.1626, 0.9173, 0.7683], ["O", 0.2285, 0.0554, 0.7881], ["O", 0.6298, 0.6515, 0.6839], ["O", 0.9867, 0.4856, 0.4991], ["O", 0.3419, 0.9318, 0.6626], ["O", 0.3456, 0.4163, 0.7091], ["O", 0.5112, 0.9577, 0.4992], ["Ti", 0.9277, 0.8976, 0.6718], ["Ti", 0.3241, 0.8384, 0.9196], ["O", 0.9777, 0.9721, 0.8802], ["Ti", 0.7091, 0.7833, 0.7022], ["O", 0.445, 0.8652, 0.7791], ["O", 0.6277, 0.0385, 0.7814], ["O", 0.9661, 0.2944, 0.96], ["O", 0.9629, 0.7655, 0.9574], ["Ti", 0.6183, 0.885, 0.8001], ["O", 0.7403, 0.5396, 0.7942], ["Ti", 0.3289, 0.056, 0.6239], ["O", 0.6277, 0.2286, 0.5962], ["O", 0.6046, 0.8033, 0.9395], ["O", 0.9792, 0.7101, 0.8648], ["O", 0.9677, 0.6234, 0.7862], ["O", 0.4107, 0.1864, 0.8565], ["O", 0.7206, 0.921, 0.8557], ["O", 0.2793, 0.7835, 0.5017], ["O", 0.5098, 0.4394, 0.6399], ["Ti", 0.8337, 0.0451, 0.8831], ["O", 0.0667, 0.2229, 0.5645], ["Ti", 0.6966, 0.3939, 0.7674], ["O", 0.2763, 0.7462, 0.6093], ["O", 0.0246, 0.4767, 0.5911], ["O", 0.1296, 0.6339, 0.9834], ["Ti", 0.66, 0.7816, 0.8848], ["O", 0.7375, 0.4141, 0.9504], ["Ti", 0.6394, 0.6464, 0.5264], ["O", 0.5977, 0.6035, 0.9801], ["Ti", 0.924, 0.0399, 0.7619], ["Ti", 0.5063, 0.5366, 0.6879], ["Ti", 0.6513, 0.094, 0.7236], ["O", 0.7831, 0.8509, 0.6513], ["O", 0.6203, 0.3267, 0.814], ["O", 0.6966, 0.2439, 0.7314], ["O", 0.3984, 0.1958, 0.6501], ["O", 0.8901, 0.487, 0.7081], ["O", 0.1401, 0.6552, 0.7034], ["Ti", 0.9935, 0.3213, 0.6036], ["Ti", 0.3525, 0.2453, 0.717], ["O", 0.6402, 0.6348, 0.4599], ["O", 0.896, 0.7549, 0.7111], ["O", 0.6666, 0.0872, 0.6619], ["O", 0.2614, 0.8499, 0.7268], ["O", 0.6184, 0.1268, 0.9837], ["O", 0.2094, 0.1934, 0.7121], ["Ti", 0.7038, 0.3539, 0.5549], ["O", 0.4179, 0.2095, 0.9506], ["O", 0.4463, 0.0102, 0.5848], ["O", 0.0053, 0.0231, 0.5011], ["O", 0.6317, 0.127, 0.4629], ["O", 0.3278, 0.4931, 0.9555], ["O", 0.3461, 0.2793, 0.7832], ["O", 0.0098, 0.9113, 0.7957], ["O", 0.8563, 0.2201, 0.8848], ["O", 0.4582, 0.0996, 0.7254], ["Ti", 0.3168, 0.5366, 0.8987], ["O", 0.8748, 0.348, 0.7772], ["O", 0.205, 0.9746, 0.5642], ["O", 0.7201, 0.5181, 0.5536], ["O", 0.1216, 0.1291, 0.9864], ["O", 0.5452, 0.7636, 0.8407], ["O", 0.212, 0.16, 0.4895], ["O", 0.8929, 0.4296, 0.8575], ["Ti", 0.2358, 0.1822, 0.8258], ["O", 0.9778, 0.1829, 0.735], ["Ti", 0.4241, 0.935, 0.7207], ["Ti", 0.2245, 0.7781, 0.6656], ["Ti", 0.3718, 0.7431, 0.8172], ["O", 0.4832, 0.5495, 0.5035], ["O", 0.0907, 0.2627, 0.8228], ["O", 0.2922, 0.9842, 0.9543], ["Ti", 0.8721, 0.3775, 0.9215], ["O", 0.9429, 0.5277, 0.9321], ["O", 0.33, 0.6157, 0.7823], ["O", 0.051, 0.9793, 0.7179], ["O", 0.8667, 0.8773, 0.4557], ["O", 0.8354, 0.282, 0.5939], ["O", 0.7603, 0.7457, 0.5078], ["O", 0.109, 0.4544, 0.7401], ["O", 0.2146, 0.8209, 0.8177], ["Ti", 0.4764, 0.3047, 0.6075], ["Ti", 0.1223, 0.0954, 0.5325], ["O", 0.3558, 0.6957, 0.8774], ["Ti", 0.7506, 0.115, 0.6147], ["O", 0.1611, 0.8105, 0.9048], ["O", 0.4067, 0.9497, 0.8864], ["O", 0.2093, 0.1221, 0.8813]]}, "definitions": "The barrier for holes is the channel's valence edge less the insulator's, and that for electrons is the insulator's conduction edge less the channel's. By our own rule, the glass's valence edge passes over one filled level for every 20 anions, which in oxides usually puts it 0.2 to 0.7 eV under the highest, and with nitrogen can put it further. Its conduction edge passes over up to as many empty levels that are spread over fewer than ten atoms.", "notes_on_the_results": {"why_null": "Most of this design's stacks have no gap, so charge can cross their interfaces and pin the line-up. The mean barriers are left null, as are those of each stack with no gap."}, "run_times": ["r²SCAN and HSE06 on the channel's crystal in our DFT code (8 atoms): 120 s on 16 vCPUs (Intel Xeon).", "melt, quench and vibrations of the glass with PET-MAD, 6 runs (105 atoms): 1,273 to 3,228 s each on 4 vCPUs (AMD EPYC, Intel Xeon).", "r²SCAN relaxation of the glass in our DFT code, 6 runs (105 atoms): 143 to 1,404 s each on 16 vCPUs (AMD EPYC, Intel Xeon).", "levels of the glass in our DFT code, once with HSE06 and twice with dielectric-dependent PBE0, 6 runs (105 atoms): 282 to 732 s each on 16 vCPUs (AMD EPYC).", "melt and quench of the insulator on the channel with PET-MAD, 10 runs (221 atoms): 599 to 1,635 s each on 16 vCPUs (AMD EPYC, Intel Xeon).", "r²SCAN relaxation of the stack in our DFT code, 10 runs (221 atoms): 167 to 1,242 s each on 16 vCPUs (AMD EPYC, Intel Xeon)."]}